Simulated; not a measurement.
{"fragment": "H", "formula": "H", "covered_by": "Si*, 18 in the cell, or 16.1 a nm²", "face": "CoSi₂(111)", "about": "Part of a network of reactions for the thermal atomic layer deposition of CoSi2 on itself. The slab was cut from the crystal at rev-vdW-DF2's lattice (a = 5.349 Å), and is 10.7 Å thick, with its lowest 50% of atoms held and Si outermost. In rev-vdW-DF2 it had the lowest surface energy of 18 endings of 9 low-index faces that aren't polar, each in its smallest cell, at chemical potentials midway between those of the film's equilibria with its two neighbouring solids. In rev-vdW-DF2's tests of this slab with Cl, CO and an adatom, a finer k-mesh than the energies' moved an energy of adsorption by up to 0.02 eV (1.6%), a wider cell (where the site was the same) by 0.01 eV (1.2%), and more held layers by 0.09 eV (7.5%), where the percentages are of those energies' mean size.", "method": "Plane-wave PAW DFT in our DFT code. rev-vdW-DF2 made the structures and vibrations, from starts that learned potentials proposed, and r²SCAN+rVV10, optB88-vdW and RPBE are single points on those structures. optB88-vdW is close kin to rev-vdW-DF2, so their agreement shows little. RPBE has no dispersion, so it binds large fragments too weakly, to the slab and to each other. A star marks what is adsorbed. Energies are electronic, with no zero-point energy unless they say so. PET-MAD ran with D3 dispersion. The slab is Co36Si72, with its lowest 54 atoms held, in a cell of 1.12 nm² by 27.5 Å, with a dipole correction. Its k-mesh is 2×2 shifted for structures and 3×3 shifted for energies, which are extrapolated from a Gaussian smearing of 0.2 eV. Each energy had a search for lower electronic states. rev-vdW-DF2's also tested for a magnet, and the other methods have spin only where it found one. In a bond or a structure the slab's atoms are marked (s) and the layer's (l), and z is from the slab's highest atom under the layer alone. Atoms count as bonded within 1.22 times the sum of their covalent radii plus 0.1 Å, and hollows of different stacking aren't told apart. Wavenumbers are with the slab held still, so by the reduced mass the stretch of a bond to one of its atoms is too low, by up to about half where that atom is much the lighter. The layer is held still too, so the stretch of a heavy atom's bond to one of its light atoms can be several times too low. The layer serves as the surface. Its atoms stay near their places in the lowest arrangement found in which all touch the slab, and none of the slab's moves by over about 1.8 Å. Each energy is taken against that layer alone. Whatever the equation names is added to the whole layer. Whether such a layer would form, or last at a process's temperature, isn't tested here.", "the_layer_alone_in_rev-vdW-DF2": {"copies_by_their_bonds": {"Si to 1 Si": 9, "Si to 1 Co and 3 Si": 9}, "contacts_of_bonding_length_between_copies": {"Si–Si": 27}}, "known_errors": ["Against 9 binding energies of H, O and small molecules on Ru, Rh and Ir, derived from measurements, the mean absolute error was 0.33 eV (29% of the mean size) in rev-vdW-DF2, 0.49 (43%) in r²SCAN+rVV10, 0.33 (29%) in optB88-vdW and 0.29 (25%) in RPBE. In rev-vdW-DF2, all of them were too strong. RPBE's error is mostly that of NH₃ and two alkanes, which it binds too weakly or not at all. In rev-vdW-DF2, 7 differences between them of over 0.2 eV (0.61 on average) were 25% off, and 100% had the right sign. So rev-vdW-DF2 missed our pass mark (0.2 eV and 25%, with differences under 50% off and 85% right in sign). Trends between faces are barely tested. No measured case had a halogen, a precursor or a large ligand, or was on Mo or a compound.", "That check is of clean faces. Among spectators only two values were checked, water's binding among O on Ru and CO's barrier to burning among O on Rh (with 0.44 of a layer, against the measured 0.5), and the mean absolute error was 0.18 eV (20% of the mean size) in rev-vdW-DF2, 0.33 (37%) in r²SCAN+rVV10, 0.18 (21%) in optB88-vdW and 0.27 (30%) in RPBE. These are too few for a pass.", "A lower arrangement may exist. A fragment that is no step's reactant has seldom had such a start.", "Of 161 random states and tops on covered faces, a search twice as long from another seed found one lower by over 0.1 eV for 29 (18%), by 1.12 eV at most, and only a higher one for 25. It found one for 1 of the 2 that had none.", "In 14 random cases with no spin in the narrower cells, VASP's r²SCAN+rVV10 gave the saddles' heights over their two ends within 0.008 eV of this program's on average (1.0% of their mean size), and 0.04 eV at worst."], "search": "The learned potential PET-MAD relaxed 32 starts. Another learned potential relaxed the lowest again, with more starts. DFT relaxed 1 of the proposed structures.", "reaction": "0.5 H2(g) → H*", "its_energy_eV": {"covered": {"rev-vdW-DF2": -0.39, "r²SCAN+rVV10": -0.52, "optB88-vdW": -0.41, "RPBE": -0.31, "range": "0.21 eV, 52% of their mean size (0.13 eV without RPBE)", "signs": "agree"}, "clean": {"rev-vdW-DF2": -0.35, "r²SCAN+rVV10": -0.5, "optB88-vdW": -0.31, "RPBE": -0.27}}, "rise_from_the_clean_face_eV": {"rev-vdW-DF2": -0.03, "r²SCAN+rVV10": -0.02, "optB88-vdW": -0.1, "RPBE": -0.04, "range": "0.08 eV, of values near zero (0.08 eV without RPBE)", "signs": "too near zero to tell"}, "in_rev-vdW-DF2": {"bonded": "H to 1 Si", "bonded_on_the_clean_face": "H to 1 Co and 1 Si", "bonds_to_the_slab_Å": {"H1–Si(l)": [1.5]}, "bader_charge_e": -0.6, "work_function_eV": {"the_layer_alone": 5.13, "with_it": 5.05}, "wavenumbers_cm-1": "519 521 2043", "structure_Å": "H1 0.00 0.00 4.06; Si(l) 0.00 0.00 2.56"}, "run_times": ["a search for a fragment's layers with the learned potential PET-MAD (134 atoms): 4,875 s on 16 vCPUs (AMD EPYC).", "anneals by molecular dynamics, and relaxations with a learned potential, and not DFT (126 atoms): 145 s on one shared H100.", "relaxations with a learned potential, and not DFT, 2 runs (126 to 127 atoms): 2 to 5 s each on one shared H100.", "rev-vdW-DF2 relaxation of a slab in our DFT code, 4 runs (126 to 127 atoms): 43 to 189 s each on 16 vCPUs (AMD EPYC, Intel Xeon).", "rev-vdW-DF2 single point on a slab in our DFT code, with a search for lower electronic states, 3 runs (126 to 127 atoms): 25 to 416 s each on 16 vCPUs (AMD EPYC).", "a search for a fragment's poses with the learned potential PET-MAD (127 atoms): 145 s on 16 vCPUs (Intel Xeon).", "r²SCAN+rVV10 single point on a slab in our DFT code, with a search for lower electronic states, 2 runs (126 to 127 atoms): 188 to 542 s each on 16 vCPUs (AMD EPYC).", "optB88-vdW single point on a slab in our DFT code, with a search for lower electronic states, 2 runs (126 to 127 atoms): 59 to 77 s each on 16 vCPUs (AMD EPYC).", "RPBE single point on a slab in our DFT code, with a search for lower electronic states, 2 runs (126 to 127 atoms): 44 to 60 s each on 16 vCPUs (AMD EPYC).", "rev-vdW-DF2 force constants of an adsorbate by finite differences in our DFT code (127 atoms): 121 s on 16 vCPUs (AMD EPYC)."]}